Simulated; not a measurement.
{"formula": "CdZnTe2", "space_group": "Cm", "property": "self-trapping of a carrier as a small polaron", "of": {"carrier": "hole"}, "method": {"name": "r²SCAN+rVV10 supercell at one k-point, searched from several distortions in PBEsol, with the carrier's self-interaction avoided by taking its energy from an orbital of the distorted, neutral cell and its forces from a run with a twentieth of it", "program": "VASP 6.6.1, with our DFT code for the permittivities", "known_error": "In 34 cases in oxides and halides, of which only three were free holes, it agreed with measurement on whether a carrier traps itself."}, "notes": ["A starting distortion around a single atom was calculated for Te, and for no other element. A lower state may have been missed, since the starting structures covered three of the four sites of Te.", "Only a few of the crystal's bonds and sites were distorted, so a trap elsewhere isn't ruled out.", "The values leave out spin–orbit coupling.", "The remaining notes are on the crystal's structure and ground state.", "The gap in r²SCAN+rVV10 is typically 20 to 30% too narrow, by our tests.", "With spin–orbit coupling a gap in r²SCAN+rVV10 is usually too narrow, so it needn't be nearer the real one than the gap without."], "caution": "Some of these results are doubtful; see the notes after them.", "structure": {"cell": {"a": 14.74, "b": 4.433, "c": 7.747, "beta": 99.74}, "sites": [["Cd", "2a", 0, 0, 0], ["Cd", "2a", 0.2449, 0, 0.7371], ["Zn", "2a", 0.4938, 0, 0.4858], ["Zn", "2a", 0.7488, 0, 0.2468], ["Te", "2a", 0.1938, 0, 0.0712], ["Te", "2a", 0.4383, 0, 0.7911], ["Te", "2a", 0.6753, 0, 0.5347], ["Te", "2a", 0.9306, 0, 0.3174]], "relaxed_in": "r²SCAN+rVV10", "starting_structure": "a calculated one from the Alexandria database"}, "values": {"trapping_energy_eV": 0.0}, "ground_state": {"method": "r²SCAN+rVV10", "program": "our DFT code", "energy_above_hull_meV_per_atom": 8, "magnetic_order": "none"}, "notes_on_the_results": {"notes": ["The supercell has 48 atoms, and its images lie 11.8 Å apart. In that cell, at one mean-value k-point, away from Γ, VASP relaxed five starting distortions with PBEsol, in which none bound the hole, and then the likeliest of them with r²SCAN+rVV10. In r²SCAN+rVV10, at that k-point, the undistorted cell's highest filled orbital is 82% on Te, 10% on Cd and 8% on Zn, counting only what lies within spheres about the atoms.", "No self-trapped hole was found. From the likeliest starting structure it spread too far to count as localised in both functionals, even when the forces that it exerts on the atoms were artificially increased. So the trapping energy is given as 0. A large polaron, wider than the cell, isn't ruled out.", "Another form of this crystal is 4 meV per atom lower, so this one may be unstable to a distortion that this supercell can't hold."]}, "run_times": {"this_property": ["Our DFT code, r²SCAN single point, 2 runs (8 atoms): 8 s (36 k-points) and 20 s (160 k-points) on 4 vCPUs (AMD EPYC).", "Our DFT code, r²SCAN single point with band energies, 2 runs (8 atoms, 36 k-points): 9 s (bands at 11 k-points) and 29 s (bands at 100 k-points) on 4 vCPUs (AMD EPYC).", "Our DFT code, r²SCAN DFPT Γ-point phonons, permittivity and Born charges with their ground state (8 atoms, 96 k-points, 432-point k-mesh for the density and further k-points of its own for the field's response): 3.7 min on 16 vCPUs (AMD EPYC)."]}}